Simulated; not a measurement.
{"formula": "SrPd5P3", "space_group": "Cmcm", "property": "relaxed structure and formation energy", "method": {"name": "r²SCAN", "program": "dft", "known_error": "On compounds other than oxides and halides in our tests, it missed measured formation enthalpies by 0.06 eV per atom and volumes by 1.6% on average. Its competing phases and elements may have used any of our builds. Put on one zero, their energies agreed within 0.13 meV per atom in nine of ten, but about one magnetic run in fifty ended in another state."}, "notes": ["A learned potential took the relaxation's first steps, and DFT finished it. No distortion of lower symmetry was looked for, except any that an order of spins or orbitals brings, so the crystal may be unstable against one.", "The hull is built from a list of measured and predicted phases of these elements, in the same method. Most of those were relaxed by a learned potential and then loosely by DFT, which in a few left the potential's cell as it was.", "In our tests the cohesive energies of 22 transition metals missed by 0.4 eV per atom on average, and a compound carries its elements' errors in proportion.", "The states at the Fermi level are averaged over about 0.1 eV.", "A label such as Pd1 counts that element's sites, in the structure's order.", "The formation energy is relative to fcc Sr (ferromagnetic in r²SCAN, unlike the real metal; the moments lower that metal by about 8 meV per Sr atom), fcc Pd (ferromagnetic in r²SCAN, unlike the real metal; the moments lower that metal by about 10 meV per Pd atom) and black P (measured enthalpies usually start from red P or else from white P, which lies higher).", "Our list of phases has no other structure of this formula, so none was compared."], "values": {"formation_energy_eV_per_atom": -0.715, "energy_above_hull_meV_per_atom": 25, "cohesive_energy_eV_per_atom": 4.32, "band_gap_eV": 0.0, "states_at_fermi_level_per_eV_per_atom": 0.35, "unenhanced_sommerfeld_coefficient_mJ_per_K2_per_mol_of_atoms": 0.82, "density_g_per_cm3": 7.73, "volume_Å3_per_atom": 17.0, "magnetic_order": "none", "dimensions_of_bonding": 3, "is_polar": false, "nearest_neighbours_Å": {"Pd–P": 2.27, "Sr–P": 3.29}, "neighbours": {"Sr": "7 P (4 at 3.29, 2 at 3.42 and 1 at 3.47 Å) and 4 Pd at 3.39 Å", "Pd1": "4 P at 2.44 Å and 6 Pd (4 at 2.76 and 2 at 2.85 Å)", "Pd2": "4 P (1 at 2.27, 1 at 2.42 and 2 at 2.75 Å, the nearest two 128° apart) and 5 Pd (3 at 2.85 and 2 at 2.92 Å)", "Pd3": "4 P (1 at 2.46, 2 at 2.48 and 1 at 2.52 Å) and 5 Pd (1 at 2.65, 2 at 2.76 and 2 at 2.85 Å)", "P1": "6 Pd (2 at 2.42 and 4 at 2.48 Å) and 3 Sr (2 at 3.42 and 1 at 3.47 Å)", "P2": "7 Pd at 2.27 to 2.75 Å and 2 Sr at 3.29 Å"}, "shortest_distances_of_other_pairs_Å": {"Sr–Sr": 3.84}, "lowest_mixture_of_other_formulas": [{"formula": "SrPd4P2", "space_group": "Pnma", "share_of_atoms": 0.778, "formation_energy_eV_per_atom": -0.808, "structure_is_by_analogy": true}, {"formula": "PdP2", "space_group": "C2/c", "share_of_atoms": 0.133, "formation_energy_eV_per_atom": -0.497, "structure_is_from": "the Materials Project"}, {"formula": "Pd3P", "space_group": "Pnma", "share_of_atoms": 0.089, "formation_energy_eV_per_atom": -0.509, "structure_is_from": "the Materials Project"}], "energy_above_that_mixture_meV_per_atom": 25}, "structure": {"cell": {"a": 3.837, "b": 12.606, "c": 12.653}, "sites": [["Sr", "4c", 0, 0.1484, 0.25], ["Pd", "4a", 0, 0, 0], ["Pd", "8f", 0, 0.2119, 0.5783], ["Pd", "8f", 0, 0.4411, 0.1454], ["P", "4c", 0, 0.8732, 0.25], ["P", "8f", 0, 0.3879, 0.542]], "relaxed_in": "r²SCAN", "before_relaxation": {"source": "a calculated one from the Alexandria database", "space_group": "Cmcm", "cell": {"a": 3.866, "b": 12.692, "c": 12.731}, "sites": [["Sr", "4c", 0, 0.1491, 0.25], ["Pd", "4a", 0, 0, 0], ["Pd", "8f", 0, 0.2113, 0.578], ["Pd", "8f", 0, 0.4419, 0.1455], ["P", "4c", 0, 0.8746, 0.25], ["P", "8f", 0, 0.3877, 0.5416]]}}, "notes_on_the_results": {"notes": ["Through its 7 P, Sr shares faces with 2 Sr, edges with 14 Pd, and corners with 4 Sr and 18 Pd. Through its 4 P, Pd1 shares edges with 2 Sr and 8 Pd, and corners with 4 Sr and 8 Pd (Pd–P–Pd 128 to 134°). Through its 4 P, Pd2 shares edges with 3 Sr and 5 Pd, and corners with 3 Sr and 13 Pd (Pd–P–Pd 88 to 137°). Through its 4 P, Pd3 shares edges with 3 Sr and 6 Pd, and corners with 4 Sr and 10 Pd (Pd–P–Pd 101 to 140°).", "The relaxed crystal is itself among the listed phases, one built by analogy with a form of SrNi₅P₃.", "No lower state came from starting with parallel spins."]}, "run_times": {"relaxation_and_ground_state": ["The learned potential PET-MAD, first guess at the structure, which DFT may not use (18 atoms): 9 s on 4 vCPUs (AMD EPYC).", "r²SCAN single point, 2 runs (18 atoms): 29 s (96 k-points, light settings) and 38 s (40 k-points, spin-polarised) on 4 vCPUs (Intel Xeon).", "r²SCAN single point, 3 runs (18 atoms): from 13 s (96 k-points, spin-polarised, light settings) to 20 s (324 k-points) on 16 vCPUs (Intel Xeon), summing to 50 s.", "r²SCAN relaxation (18 atoms, 180 k-points, 6 steps): 25 s on 16 vCPUs (Intel Xeon).", "r²SCAN single point with band energies (18 atoms, 180 k-points, bands at 147 k-points): 40 s on 16 vCPUs (Intel Xeon).", "Together these used 36 vCPU-minutes."]}}